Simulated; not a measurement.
{"formula": "Cs3Cd2PuCl9", "space_group": "P-3m1", "property": "band gap", "method": {"name": "HSE06, without phonons or spin–orbit coupling", "program": "dft", "known_error": "In our tests HSE06 left no gap in two magnets that are measured to have one of about 1 eV or more."}, "notes": ["The calculation keeps the crystal's symmetry, so it could miss a gap that needs orbitals or charges to order, or atoms to pair.", "The remaining notes are on the crystal's structure and ground state.", "A partly filled 5f shell has several states in r²SCAN, and a calculation can end in one that is up to 0.1 eV per atom above the lowest, with another gap and another ranking of the magnetic orders. In our tests, r²SCAN's volumes for metals with moments on plutonium ran from 6% too small to 10% too large. In our tests, r²SCAN put plutonium's dihalides, Pu₂Cl₅ and Pu₂Br₅ 50 to 150 meV per atom below mixtures of the metal and the trihalide. That is doubtful, since a study of the phase diagram of Pu and PuCl₃ found no lower chloride (Los Alamos report LADC-5728).", "The ground state's moments on plutonium are the spins alone, without the orbital moments that spin–orbit coupling brings. The real moments on plutonium, and their order, may be quite different, and in many such metals they vanish.", "DFT can miss strong correlation in the 5f bands of plutonium, so the real states at the Fermi level may be quite different.", "Without a U, r²SCAN+rVV10 can turn an insulating oxide or halide with moments into a metal.", "r²SCAN+rVV10 can give a metal moments that are too large, or that the real one lacks, and can choose the wrong order."], "caution": "Some of these results are doubtful; see the notes after them.", "values": {"band_gap_eV": 0.0}, "structure": {"cell": {"a": 7.589, "c": 9.281}, "sites": [["Cs", "1a", 0, 0, 0], ["Cs", "2d", "1/3", "2/3", 0.3224], ["Cd", "2d", "1/3", "2/3", 0.8448], ["Pu", "1b", 0, 0, 0.5], ["Cl", "3e", 0.5, 0, 0], ["Cl", "6i", 0.1716, 0.8284, 0.6691]], "relaxed_in": "r²SCAN+rVV10", "starting_structure": "a calculated one from the Alexandria database"}, "ground_state": {"method": "r²SCAN+rVV10", "program": "dft", "energy_above_hull_meV_per_atom": 59, "band_gap_eV": 0.0, "band_gap_with_spin_orbit_eV": 0.0, "magnetic_order": "antiferromagnetic", "kind_of_order_is_decided_in_this_method": false}, "notes_on_the_results": {"notes": ["The valence and conduction bands overlap, by at least 0.06 eV.", "HSE06's state is the lower of two that were found with the d or f orbitals filled differently, by 2 meV per atom.", "The remaining notes are on the crystal's structure and ground state.", "The magnetic order is undecided, since the lowest states are too close to rank with confidence.", "In its magnetic order, a distortion shifts atoms by up to 0.02 Å, which is averaged out in the structure that is given."]}, "run_times": {"this_property": ["HSE06 single point with band energies, 2 runs (30 atoms, 8 k-points, bands at 9 k-points, spin-polarised): 56 to 58 min each on 32 vCPUs (Intel Xeon).", "PBEsol+U single point, 3 runs (30 atoms, 4 k-points, spin-polarised): 79 s to 2.5 min each on 4 vCPUs (Intel Xeon), summing to 5.4 min.", "PBEsol+U search for the lowest filling of the orbitals (30 atoms, 4 k-points, spin-polarised, light settings): 16 min on 4 vCPUs (Intel Xeon).", "Together these used 62 vCPU-hours."]}}